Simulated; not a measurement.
{"formula": "BaCu4S3", "space_group": "Cmcm", "property": "elastic stiffness", "method": {"name": "r²SCAN, from the stresses under small strains with the atoms relaxed, at 0 K", "program": "dft", "known_error": "In our tests of r²SCAN on semiconductors and insulators without moments, the bulk modulus was typically 6% from the measured one (167 crystals), and the shear modulus 4%, mostly too high (57)."}, "notes": ["The remaining notes are on the crystal's structure and ground state.", "r²SCAN puts Cu's and Ag's filled d levels too high, so such a compound's gap is typically 0.6 to 1.1 eV too narrow, and can close."], "caution": "Some of these results are doubtful; see the notes after them.", "values": {"bulk_modulus_GPa": null, "shear_modulus_GPa": null, "young_modulus_GPa": null, "poisson_ratio": null, "elastically_stable": null, "elastic_constants_GPa": null, "density_g_per_cm3": 5.64}, "structure": {"cell": {"a": 3.93, "b": 14.476, "c": 10.099}, "sites": [["Ba", "4c", 0, 0.2544, 0.25], ["Cu", "8f", 0, 0.092, 0.5218], ["Cu", "8f", 0, 0.5026, 0.1267], ["S", "4c", 0, 0.9422, 0.25], ["S", "8f", 0, 0.3504, 0.5513]], "relaxed_in": "r²SCAN", "starting_structure": "a measured one from the Crystallography Open Database"}, "ground_state": {"method": "r²SCAN", "program": "dft", "energy_above_hull_meV_per_atom": 9, "magnetic_order": "none"}, "notes_on_the_results": {"notes": ["A strain of about 1% moves atoms by up to 0.20 Å, too far for the stresses to be taken as linear in it, so there are no reliable elastic constants. The crystal is very soft along that motion, or unstable. Atoms of the site Cu2, counting that element's sites in the structure's order, move furthest, one of them roughly along a, under the strain ε₂ = +1%, ε₅ = −1.5% (x along a and y in the plane of a and b).", "A linear fit to the stresses all the same gives, in GPa, C₁₁ = 143, C₁₂ = 49.6, C₁₃ = 36.5, C₂₂ = 78.0, C₂₃ = 55.1, C₃₃ = 114, C₄₄ = 24.9, C₅₅ = −32.9, C₆₆ = 13.4 (atoms relaxed under strains of about 1%, x along a and y in the plane of a and b). By those the crystal would be mechanically unstable. These numbers may be far off, and don't count as results."]}, "run_times": {"this_property": ["r²SCAN relaxation in a fixed cell for the elastic constants, 6 runs (16 atoms, 1,792 k-points): from 9.9 min (6 steps) to 17 min (11 steps) on 16 vCPUs (AMD EPYC), summing to 74 min."]}}